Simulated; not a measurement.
{"property": "adsorption energy", "adsorbate": "H2Se", "adsorbate_name": "hydrogen selenide", "adsorbate_formula": "H2Se", "surface": "bare anatase TiO₂(101)", "series": ["Adsorption of the hydrides of Ge, As, Se and Br on bare anatase TiO₂(101), changing the element", "Adsorption of the hydrides of group 16 on bare anatase TiO₂(101), changing the element", "Adsorption of H2Se on bare oxides, changing the oxide"], "definition": "The energy of the slab with one adsorbate, less those of the relaxed clean slab and the free adsorbate, so that a negative one means binding. It has no zero-point, thermal or spin–orbit term.", "method": "Plane-wave PAW DFT, with a dipole correction and Gaussian smearing of 0.01 eV, extrapolated to none. r²SCAN+rVV10 relaxed the slabs at a cutoff of 570 eV with the Γ point. rev-vdW-DF2, RPBE-D3, HSE06-D3 and ωB97M-V are self-consistent single points on those structures, at 510 eV (570 for ωB97M-V). D3 is the dftd3 library's, with zero damping for RPBE and Becke–Johnson damping for HSE06. The free adsorbate is in a box, at Γ. The DFT code's cutoffs are the middle of a smooth edge, and its single points have its search for lower electronic states. The slab's runs have no spin, and that with the adsorbate was tested for a magnetic state.", "slab": "The slab was cut from the bulk crystal, with 4 corrugated layers, of which the lowest is held. Its back is bare and relaxed. Its cell has 96 O and 48 Ti, and one adsorbate on one side, which is 0.86 per nm².", "search": "The learned potential PET-MAD with D3 proposed poses from 80 starts and 24 further moves. DFT took a few steps in 10 trials, and went on to relax 5. The search was for the whole molecule, and didn't look for its reactions, whose products may lie much lower. Starts were put in contact, so a barrier may lie between the gas and a structure here.", "known_errors": "Against 25 measured energies of small molecules on bare MgO, TiO₂ and ZnO, r²SCAN+rVV10 passed our check. It missed them by 0.12 eV on average (20% of their mean), always binding too strongly, and changes between like cases by 0.08 eV (23%). The other methods' errors in the energies were 9% in rev-vdW-DF2, 17% in RPBE-D3, 24% in HSE06-D3 and 19% in ωB97M-V. None of those adsorbates had Se, so this case counts as unchecked. In 76 adsorptions of molecules on silicon and, less often, its oxide and nitride, mostly weak ones, the mean differences from our values corrected to CCSD(T) were 8% (0.05 eV) for r²SCAN+rVV10, 10% for rev-vdW-DF2, 12% for ωB97M-V, 15% for RPBE-D3 and 17% for HSE06-D3. In 70 random cases, two searches that were at least as thorough as this one differed by over 0.05 eV in five (by up to 1.2 eV, or about 50%), and in a sixth only one of them found a minimum with the molecule whole. So a lower structure is missed in a few per cent or more. In 25 cases, 1.3 to 2 times the area moved the energy by 0.02 eV on average (1%), and 0.19 at most. In 27 cases on nine crystalline faces, a slab half as thick again moved it by 0.01 eV on average (1%) and 0.08 at most, but on rutile TiO₂(110) the thickness moved it by up to 0.3 eV (12%).", "adsorption_energy_eV": {"r²SCAN+rVV10": -0.71, "rev-vdW-DF2": -0.62, "RPBE-D3": -0.59, "HSE06-D3": -0.8, "ωB97M-V": -0.68}, "agreement": "The 5 functionals agree on the sign. They span 0.21 eV, or 30% of r²SCAN+rVV10's value.", "log10_of_the_desorption_rate_per_s": {"about": "Only an estimate, which takes the binding energy for the barrier. Its prefactor of 1e15 per second is assumed, and could be off by two or three powers of ten. Each 0.1 eV of error in the energy is about another, and r²SCAN+rVV10 mostly binds too strongly, so the true rate is probably higher, and may lie outside the range. A reaction may come first.", "150 °C": {"r²SCAN+rVV10": 7, "range_over_the_functionals": [5, 8]}, "300 °C": {"r²SCAN+rVV10": 9, "range_over_the_functionals": [8, 10]}}, "in_r²SCAN+rVV10": {"geometry": {"about": "A bond here is a distance within 0.4 Å of the sum of two covalent radii, or 0.3 Å with H.", "binding": "Its Se is bonded to 1 Ti of the surface.", "bonds_to_the_surface": {"adsorbate Se (which had bonds to 2 H) to surface Ti (which had bonds to 5 O)": {"ang": [2.9], "bond_index_ICOBI": [0.28]}}, "height_of_its_lowest_Se_over_the_outermost_O_ang": 1.89, "its_most_changed_bonds_free_and_adsorbed_ang": {"Se–H": [[1.463, 1.473], [1.463, 1.466]]}, "angles_free_and_adsorbed_deg": {"at its bonded Se": [[90.7], [91.5]]}, "largest_move_in_the_slab_but_for_H_ang": {"Ti": 0.11}, "shortest_distance_to_its_periodic_images_ang": 8.45}, "parts_of_the_energy_eV": {"straining_the_slab": 0.11, "straining_the_adsorbate": 0.0, "joining_the_two_in_those_shapes": -0.82}, "rVV10's_term_within_the_whole_eV": -0.19, "bader_charges_e": {"net_on_the_adsorbate's_atoms": 0.1, "at_its_closest_bonds_before_and_after": {"adsorbate Se (which had bonds to 2 H)": [0.15, 0.14], "surface Ti (which had bonds to 5 O)": [2.29, 2.29]}}, "dipole_of_the_free_adsorbate_debye": 0.66, "shift_of_the_vacuum_level_on_adsorption_eV": -0.36, "vibrations": {"about": "Harmonic and unscaled. The slab is fixed but for atoms bonded to the adsorbate (unless 6.5 or more times as heavy as their partner), so some modes are partly the slab's. The zero-point change is with all of it fixed. The adsorbed list has only modes with over 12% of their kinetic energy on the adsorbate, so it may lack the Se–Ti stretching against the surface, in which mostly the slab's lighter atom moves. Modes against the surface are rough, and those under 100 cm⁻¹ aren't listed.", "free_per_cm": [2440, 2426, 1061], "adsorbed_per_cm": [2418, 2335, 1055, 480, 416, 389, 163], "change_of_zero_point_energy_on_adsorption_eV": 0.07}, "structure": {"about": "In Å, from the slab's nearest atom, with z along the outward normal.", "cell_ang": [[11.325, 0.0, 0.0], [0.0, 10.247, 0.0], [0.0, 0.0, 30.0]], "adsorbate": ["Se -1.94 2.32 1.91", "H -0.71 2.98 2.34", "H -1.19 1.12 1.47"], "nearest_atoms_of_the_slab": ["O 0.00 0.00 0.00", "Ti -1.87 3.49 -0.75", "O -1.87 1.56 -1.43", "O 0.04 3.00 -0.66", "O -3.73 0.00 0.00", "Ti 0.02 1.17 -1.44", "O -3.78 3.00 -0.68", "O -1.87 5.13 0.06", "Ti 0.01 -1.61 -0.87", "Ti -3.75 1.17 -1.44"]}}, "orbital_levels_from_the_vacuum_eV": {"about": "A thin slab's edges differ from a thick crystal's, and may be those of either face. An empty level within 1.2 eV of the vacuum is left out.", "r²SCAN+rVV10": {"clean_slab_over_the_whole_zone": {"highest_filled": -7.73, "lowest_empty": -4.96}, "free_adsorbate": {"highest_filled": -6.19}, "clean_slab_on_the_mesh": {"highest_filled": -7.85, "lowest_empty": -4.96}, "with_the_adsorbate_on_the_mesh": {"highest_filled": -7.05, "lowest_empty": -4.6, "shares_of_those_on_the_adsorbate": [0.74, 0.0]}}, "HSE06": {"clean_slab_over_the_whole_zone": {"highest_filled": -8.46, "lowest_empty": -4.55}, "free_adsorbate": {"highest_filled": -6.74}, "clean_slab_on_the_mesh": {"highest_filled": -8.58, "lowest_empty": -4.55}, "with_the_adsorbate_on_the_mesh": {"highest_filled": -7.57, "lowest_empty": -4.19, "shares_of_those_on_the_adsorbate": [0.76, 0.0]}}}, "runs_below": "They are those on the slab with its adsorbate, and any that ran out of memory. The references' had like inputs, and are left out with their warnings. The first steps were stopped after six on purpose, which the DFT code can call a failure.", "run_times": ["search for poses with the learned potential PET-MAD-S 1.6.0 and D3 (147 atoms): 973 s on 16 vCPUs (AMD EPYC).", "r²SCAN+rVV10 first steps from several poses in the DFT code, 3 runs (147 atoms): 189 to 909 s each on 8 vCPUs (AMD EPYC, Intel Xeon).", "r²SCAN+rVV10 relaxation, 4 runs (147 atoms): 85 to 368 s each on 8 vCPUs (AMD EPYC, Intel Xeon).", "r²SCAN+rVV10 forces at displaced structures, for vibrations, in the DFT code (147 atoms): 855 s on 8 vCPUs (AMD EPYC).", "r²SCAN+rVV10 single point, 2 runs (147 atoms): 277 to 562 s each on 8 vCPUs (AMD EPYC, Intel Xeon).", "rev-vdW-DF2 and RPBE single points (147 atoms): 64 s on 8 vCPUs (Intel Xeon).", "HSE06 single point (147 atoms): 732 s on 8 vCPUs (AMD EPYC).", "run in the DFT code that needed more memory: 946 s on 8 vCPUs (AMD EPYC).", "ωB97M-V single point (147 atoms): 1,599 s on 16 vCPUs (Intel Xeon)."]}